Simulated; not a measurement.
{"formula": "GeSe2", "space_group": "Fdd2", "property": "surface energy and band edges", "of": {"face": "(0 1 0)", "terminations": ["Ge, with Se at 0.46 Å beneath it as cut", "Se, with Se at 1.31 Å and Ge at 2.19 Å beneath it as cut"]}, "method": {"name": "r²SCAN+rVV10 on a slab, with HSE06 for the band edges that are marked so", "program": "dft", "known_error": "In our tests on ten faces, ionisation energies were on average 0.4 eV off in HSE06 and 0.8 in r²SCAN, and up to 1.1 and 1.7 too low (MgO), and seven faces' affinities 0.3 and 0.4 eV off on average, and up to 0.9 and 1.2; the surface energy is untested."}, "notes": ["The band edges are the crystal's own, and leave out the face's states in the gap, which either side may hold.", "The cut breaks 4.5 Ge–Se (2.37 Å) bonds per nm², for the two new faces together.", "The slab's two sides differ, so its energy and stress are their means, and any pair of numbers is in the order of the terminations.", "The slab is bare and stoichiometric. A learned potential (PET-OMat) chose its cut and starting positions, from which r²SCAN+rVV10 relaxed it, with its middle held. A reconstruction may have been missed.", "The remaining notes are on the crystal's structure and ground state.", "The gap in r²SCAN+rVV10 is typically 20 to 30% too narrow, by our tests."], "caution": "Some of these results are doubtful; see the notes after them.", "values": {"mean_surface_energy_J_per_m2": 0.41, "ionisation_energy_eV": [5.82, 6.01], "electron_affinity_eV": [3.99, 4.18], "ionisation_energy_hse06_eV": [6.15, 6.39], "electron_affinity_hse06_eV": [3.67, 3.91], "filled_surface_states_above_valence_top_eV": 0.37, "mean_tensile_surface_stress_averaged_over_directions_N_per_m": 0.0, "outer_atoms_move_out_from_slab_middle_A": [{"Ge": -0.45}, {"Se": -0.26}]}, "structure": {"cell": {"a": 12.382, "b": 23.671, "c": 7.163}, "sites": [["Ge", "8a", 0, 0, 0], ["Ge", "16b", 0.1235, 0.1383, -0.0163], ["Se", "16b", 0.0484, 0.0746, 0.2051], ["Se", "16b", 0.0579, 0.1288, 0.6748], ["Se", "16b", 0.0866, 0.2306, 0.0891]], "relaxed_in": "r²SCAN+rVV10", "starting_structure": "a calculated one from the Materials Project", "slab": {"atoms": 54, "thickness_A": 35.5, "surface_cell": {"a": 7.15, "b": 7.15, "gamma": 119.9}}}, "ground_state": {"method": "r²SCAN+rVV10", "program": "dft", "energy_above_hull_meV_per_atom": 11, "magnetic_order": "none"}, "notes_on_the_results": {"notes": ["Relaxing forms new Se–Se bonds of 2.34 Å.", "It moves Ge atoms by up to 2.2 Å, so the values are of a face that has rearranged, and may no longer end as it was cut.", "Another cut of this face gives 0.43 J/m², as the mean of its two sides.", "The remaining notes are on the crystal's structure and ground state.", "The crystal lies 11 meV per atom above another structure of this formula, one from the Materials Project in space group I-42d."]}, "run_times": {"this_property": ["The learned potential PET-OMat, first guess at the structure, which DFT may not use (18 atoms): 13 s on 4 vCPUs (AMD EPYC).", "The learned potential PET-OMat, screening and relaxations of candidate slabs, 3 runs (at most 128 atoms): from 89 s (1 face) to 5.8 min (13 faces) on 16 vCPUs, summing to 9.4 min.", "r²SCAN+rVV10 single point, 24 runs: from 14 s (36 atoms, 4 k-points, cell with vacuum) to 13 min (108 atoms, 40 k-points, cell with vacuum) on 16 vCPUs, summing to 64 min.", "r²SCAN+rVV10 single point, 7 runs: from 22 s (18 atoms, 30 k-points) to 4.6 min (18 atoms, 440 k-points) on 4 vCPUs, summing to 10 min.", "r²SCAN+rVV10 relaxation in a fixed cell (36 atoms, 6 k-points, cell with vacuum, 7 steps): 5 s on one H100 GPU.", "r²SCAN+rVV10 relaxation in a fixed cell, 8 runs (cell with vacuum): from 76 s (36 atoms, 9 k-points, 9 steps) to 8.2 min (108 atoms, 6 k-points, 8 steps) on 16 vCPUs, summing to 28 min.", "r²SCAN+rVV10 single point with band energies, 4 runs (cell with vacuum): from 97 s (54 atoms, 6 k-points, bands at 17 k-points) to 8.7 min (108 atoms, 6 k-points, bands at 17 k-points) on 16 vCPUs (AMD EPYC), summing to 17 min.", "r²SCAN+rVV10 single point with band energies, 2 runs (18 atoms, bands at 1 k-point): 17 s (15 k-points) and 28 s (21 k-points) on 4 vCPUs.", "HSE06 single point with band energies (18 atoms, 21 k-points, bands at 3 k-points): 70 s on 16 vCPUs (AMD EPYC).", "HSE06 single point, 3 runs (cell with vacuum): from 6.1 min (36 atoms, 2 k-points) to 34 min (54 atoms, 2 k-points) on 16 vCPUs (AMD EPYC), summing to 67 min.", "HSE06 single point (72 atoms, 2 k-points, cell with vacuum): 12 min on 32 vCPUs (AMD EPYC).", "Together these used 57 vCPU-hours and 5 s of an H100.", "These runs were for 6 cuts of its faces together."]}}